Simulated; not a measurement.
{"series": "Al0.75Sc0.25N with n La on cation sites, in a cell of 48 formula units, as a film at -2% strain", "what_changes": "the number n", "about": "These values are gathered from the members' own records, and the series may have further members that aren't given here. A pair of members is compared in the methods that have both. The methods disagree on it if two put it in opposite orders, each by more than any stated margin, and it's otherwise too close to tell if one is within that margin. Signs are counted likewise. A percentage is null where the mean size is within the margin. Agreement between methods doesn't show that they're right.", "quantities": [{"quantity": "the wurtzite phase's gap, in eV", "methods_and_checks": ["DFT, from structures that the learned potential PET-MAD proposed. Each semilocal functional has its own relaxations, and any other method is a single point on those of r²SCAN+rVV10. A film is a bulk cell, strained from its own composition's stress-free wurtzite phase. The gap counts a defect's level. The nearest checks against measurements follow. The HSE06 gap, against AlScN, AlBN, AlYN and ZnMgO films: 12% off on 13 values (mark 10%); the changes are 39% off; 7 of 8 go the right way. This missed our marks."], "members": [{"member": "n = 0 (Al36Sc12N48)", "r²SCAN+rVV10": 4.08, "r²SCAN": 4.11, "PBEsol": 3.65, "LDA": 3.63, "HSE06": 4.99}, {"member": "n = 4 (Al32Sc12La4N48)", "r²SCAN+rVV10": 3.0, "r²SCAN": 3.04, "PBEsol": 2.63, "LDA": 2.56, "HSE06": 3.85}, {"member": "n = 8 (Al28Sc12La8N48)", "r²SCAN+rVV10": 2.51, "r²SCAN": 2.54, "PBEsol": 2.08, "LDA": 2.11, "HSE06": 3.29}], "agreement": {"margin": 0.03, "all methods": {"on_each_member's_sign": {"agree": 3, "disagree": 0}, "on_each_pair's_order": {"agree": 3, "disagree": 0}}, "r²SCAN against r²SCAN+rVV10": {"on_each_member's_sign": {"agree": 3, "disagree": 0}, "on_each_pair's_order": {"agree": 3, "disagree": 0}, "mean_difference": 0.0333, "mean_absolute_difference_as_percent_of_the_mean_size": 1.0, "mean_absolute_difference_in_changes_between_members_as_percent_of_their_mean_size": 0.6}, "PBEsol against r²SCAN+rVV10": {"on_each_member's_sign": {"agree": 3, "disagree": 0}, "on_each_pair's_order": {"agree": 3, "disagree": 0}, "mean_difference": -0.41, "mean_absolute_difference_as_percent_of_the_mean_size": 12.8, "mean_absolute_difference_in_changes_between_members_as_percent_of_their_mean_size": 3.8}, "LDA against r²SCAN+rVV10": {"on_each_member's_sign": {"agree": 3, "disagree": 0}, "on_each_pair's_order": {"agree": 3, "disagree": 0}, "mean_difference": -0.43, "mean_absolute_difference_as_percent_of_the_mean_size": 13.5, "mean_absolute_difference_in_changes_between_members_as_percent_of_their_mean_size": 3.2}, "HSE06 against r²SCAN+rVV10": {"on_each_member's_sign": {"agree": 3, "disagree": 0}, "on_each_pair's_order": {"agree": 3, "disagree": 0}, "mean_difference": 0.847, "mean_absolute_difference_as_percent_of_the_mean_size": 26.5, "mean_absolute_difference_in_changes_between_members_as_percent_of_their_mean_size": 8.3}}}, {"quantity": "the barrier to uniform reversal by the layered hexagonal structure, in meV per formula unit", "methods_and_checks": ["DFT, from structures that the learned potential PET-MAD proposed. Each semilocal functional has its own relaxations, and any other method is a single point on those of r²SCAN+rVV10. A film is a bulk cell, strained from its own composition's stress-free wurtzite phase. A barrier is its top over the starting state, so it leaves out the larger climb from any lower structure on the way. Barriers have no measured values. The nearest checks against measurements follow, for r²SCAN+rVV10. The steepest slope of a uniform reversal's energy against its polarisation, in stress-free cells, against alloy films' coercive fields: 4.0 times as large on 9 values (mark 50%). This missed our marks. In clamped AlScN it's 6 times. Films switch by nuclei and moving walls. That slope's relative changes, against those of coercive fields: the changes are 39% off; 12 of 14 go the right way. This met our marks."], "members": [{"member": "n = 0 (Al36Sc12N48)", "r²SCAN+rVV10": 438.7, "r²SCAN": 445.5, "PBEsol": 392.8, "LDA": 394.9, "HSE06": 434.1}, {"member": "n = 4 (Al32Sc12La4N48)", "note": "Its own record lists a doubt. In PBEsol the band by the layered hexagonal structure settled on another way than in r²SCAN+rVV10, so its top (420.0 meV per formula unit) isn't counted as this route's barrier. In LDA the band by the layered hexagonal structure settled on another way than in r²SCAN+rVV10, so its top (426.4 meV per formula unit) isn't counted as this route's barrier.", "r²SCAN+rVV10": 475.7, "r²SCAN": 471.1, "HSE06": 468.1}, {"member": "n = 8 (Al28Sc12La8N48)", "r²SCAN+rVV10": 389.6, "r²SCAN": 377.8, "PBEsol": 363.7, "LDA": 373.8, "HSE06": 385.6}], "agreement": {"margin": 2.0, "all methods": {"on_each_member's_sign": {"agree": 3, "disagree": 0}, "on_each_pair's_order": {"agree": 3, "disagree": 0}}, "r²SCAN against r²SCAN+rVV10": {"on_each_member's_sign": {"agree": 3, "disagree": 0}, "on_each_pair's_order": {"agree": 3, "disagree": 0}, "mean_difference": -3.2, "mean_absolute_difference_as_percent_of_the_mean_size": 1.8, "mean_absolute_difference_in_changes_between_members_as_percent_of_their_mean_size": 21.6}, "HSE06 against r²SCAN+rVV10": {"on_each_member's_sign": {"agree": 3, "disagree": 0}, "on_each_pair's_order": {"agree": 3, "disagree": 0}, "mean_difference": -5.4, "mean_absolute_difference_as_percent_of_the_mean_size": 1.2, "mean_absolute_difference_in_changes_between_members_as_percent_of_their_mean_size": 4.2}, "PBEsol against r²SCAN+rVV10": {"on_each_member's_sign": {"agree": 2, "disagree": 0}, "on_each_pair's_order": {"agree": 1, "disagree": 0}, "mean_difference": -35.9, "mean_absolute_difference_as_percent_of_the_mean_size": 8.7, "mean_absolute_difference_in_changes_between_members_as_percent_of_their_mean_size": 40.7}, "LDA against r²SCAN+rVV10": {"on_each_member's_sign": {"agree": 2, "disagree": 0}, "on_each_pair's_order": {"agree": 1, "disagree": 0}, "mean_difference": -29.8, "mean_absolute_difference_as_percent_of_the_mean_size": 7.2, "mean_absolute_difference_in_changes_between_members_as_percent_of_their_mean_size": 57.0}}}, {"quantity": "the barrier on the lowest free path found, in meV per formula unit", "methods_and_checks": ["DFT, from structures that the learned potential PET-MAD proposed. Each semilocal functional has its own relaxations, and any other method is a single point on those of r²SCAN+rVV10. A film is a bulk cell, strained from its own composition's stress-free wurtzite phase. A barrier is its top over the starting state, so it leaves out the larger climb from any lower structure on the way. On a free path the rows of atoms needn't reverse in step, so its barrier depends on the cell's size. The main method is r²SCAN+rVV10. The other methods have only the saddle that is highest in the main one. Barriers have no measured values. The nearest checks against measurements follow, for r²SCAN+rVV10. The steepest slope of a uniform reversal's energy against its polarisation, in stress-free cells, against alloy films' coercive fields: 4.0 times as large on 9 values (mark 50%). This missed our marks. In clamped AlScN it's 6 times. Films switch by nuclei and moving walls. That slope's relative changes, against those of coercive fields: the changes are 39% off; 12 of 14 go the right way. This met our marks."], "members": [{"member": "n = 0 (Al36Sc12N48)", "r²SCAN+rVV10": 87.3, "r²SCAN": 83.2, "PBEsol": 83.4, "LDA": 87.2, "HSE06": 82.2}, {"member": "n = 4 (Al32Sc12La4N48)", "r²SCAN+rVV10": 62.7, "r²SCAN": 59.8, "PBEsol": 57.1, "LDA": 60.7, "HSE06": 58.6}, {"member": "n = 8 (Al28Sc12La8N48)", "note": "Its own record lists a doubt. In PET-MAD the free path passes through a structure 28 meV per formula unit below both polar states. The barrier that is given counts from the start, and the climb out of that structure is larger.", "r²SCAN+rVV10": 25.1, "r²SCAN": 20.6, "PBEsol": 26.6, "LDA": 28.9, "HSE06": 19.7}], "agreement": {"margin": 2.0, "all methods": {"on_each_member's_sign": {"agree": 3, "disagree": 0}, "on_each_pair's_order": {"agree": 3, "disagree": 0}}, "r²SCAN against r²SCAN+rVV10": {"on_each_member's_sign": {"agree": 3, "disagree": 0}, "on_each_pair's_order": {"agree": 3, "disagree": 0}, "mean_difference": -3.83, "mean_absolute_difference_as_percent_of_the_mean_size": 6.6, "mean_absolute_difference_in_changes_between_members_as_percent_of_their_mean_size": 2.6}, "PBEsol against r²SCAN+rVV10": {"on_each_member's_sign": {"agree": 3, "disagree": 0}, "on_each_pair's_order": {"agree": 3, "disagree": 0}, "mean_difference": -2.67, "mean_absolute_difference_as_percent_of_the_mean_size": 6.3, "mean_absolute_difference_in_changes_between_members_as_percent_of_their_mean_size": 11.4}, "LDA against r²SCAN+rVV10": {"on_each_member's_sign": {"agree": 3, "disagree": 0}, "on_each_pair's_order": {"agree": 3, "disagree": 0}, "mean_difference": 0.567, "mean_absolute_difference_as_percent_of_the_mean_size": 3.4, "mean_absolute_difference_in_changes_between_members_as_percent_of_their_mean_size": 9.3}, "HSE06 against r²SCAN+rVV10": {"on_each_member's_sign": {"agree": 3, "disagree": 0}, "on_each_pair's_order": {"agree": 3, "disagree": 0}, "mean_difference": -4.87, "mean_absolute_difference_as_percent_of_the_mean_size": 8.3, "mean_absolute_difference_in_changes_between_members_as_percent_of_their_mean_size": 2.1}}}, {"quantity": "the polarisation that reverses by the layered hexagonal structure, in μC/cm²", "methods_and_checks": ["DFT, from structures that the learned potential PET-MAD proposed. Each semilocal functional has its own relaxations, and any other method is a single point on those of r²SCAN+rVV10. A film is a bulk cell, strained from its own composition's stress-free wurtzite phase. The nearest checks against measurements follow, for r²SCAN+rVV10. The polarisation, against the remanent one of AlScN, AlBN, AlYN, AlGdN, GaScN and ZnMgO films: 7% off on 15 values (mark 10%); the changes are 37% off; 6 of 6 go the right way. This met our marks."], "members": [{"member": "n = 0 (Al36Sc12N48)", "r²SCAN+rVV10": 128.8, "r²SCAN": 128.7, "PBEsol": 127.9, "LDA": 129.6}, {"member": "n = 4 (Al32Sc12La4N48)", "r²SCAN+rVV10": 121.7, "r²SCAN": 121.5, "PBEsol": 120.6, "LDA": 122.2}, {"member": "n = 8 (Al28Sc12La8N48)", "r²SCAN+rVV10": 114.8, "r²SCAN": 114.4, "PBEsol": 113.7, "LDA": 115.4}], "agreement": {"margin": 0.3, "all methods": {"on_each_member's_sign": {"agree": 3, "disagree": 0}, "on_each_pair's_order": {"agree": 3, "disagree": 0}}, "r²SCAN against r²SCAN+rVV10": {"on_each_member's_sign": {"agree": 3, "disagree": 0}, "on_each_pair's_order": {"agree": 3, "disagree": 0}, "mean_difference": -0.233, "mean_absolute_difference_as_percent_of_the_mean_size": 0.2, "mean_absolute_difference_in_changes_between_members_as_percent_of_their_mean_size": 2.1}, "PBEsol against r²SCAN+rVV10": {"on_each_member's_sign": {"agree": 3, "disagree": 0}, "on_each_pair's_order": {"agree": 3, "disagree": 0}, "mean_difference": -1.03, "mean_absolute_difference_as_percent_of_the_mean_size": 0.8, "mean_absolute_difference_in_changes_between_members_as_percent_of_their_mean_size": 1.4}, "LDA against r²SCAN+rVV10": {"on_each_member's_sign": {"agree": 3, "disagree": 0}, "on_each_pair's_order": {"agree": 3, "disagree": 0}, "mean_difference": 0.633, "mean_absolute_difference_as_percent_of_the_mean_size": 0.5, "mean_absolute_difference_in_changes_between_members_as_percent_of_their_mean_size": 2.1}}}]}